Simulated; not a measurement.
{"formula": "La2Ti2O7", "space_group": "P2_1", "property": "point defect", "of": {"defect": "Ti on La's site", "site": ["La", "2a", 0.3505, 0.5429, 0.8894]}, "method": {"name": "r²SCAN supercell at one k-point, searched from several starting structures in PBEsol, relaxed in VASP, given its energies by single points in our DFT code, corrected for its size, and set against HSE06's band edges, with VASP's changes of energy in a larger supercell of 176 atoms", "program": "VASP 6.6.1 for the supercells' structures, with our DFT code for their energies, our DFT code for the band edges and the permittivity, and pydefect 0.10.1 for the correction", "known_error": "This sort of defect wasn't checked systematically, but donors' levels deeper than 0.1 eV were 0.4 eV from measured ones on average, and anion vacancies' 0.6 eV; formation energies were 0.5 eV off for Schottky and Frenkel pairs, nearly all in halides, and a like calculation of neutral oxygen vacancies was 0.8 eV off; those tests had no larger supercell. All those tests but the oxygen vacancies' had VASP's energies for the supercells, and not our DFT code's. The cells weren't relaxed again in our DFT code, which would usually change the energies only slightly. A capture's relaxation and emission peak are more sensitive to that."}, "notes": ["Only the nearest neighbours are listed, so longer bonds may be left out. An element's sites are numbered in the order in which the structure lists them. In such a compound of Ti, HSE06's gap may be too wide as well as too narrow, and the levels' depths err with it. The edges' error also passes into the formation energies of charged states, and of those with a shallow or localised carrier.", "The remaining notes are on the crystal's structure and ground state.", "In a wide-gap oxide of Ti, V, Nb, Ta, Mo or W, the gap in r²SCAN is typically 0 to 15% below the measured edge of absorption, by our tests."], "caution": "Some of these results are doubtful; see the notes after them.", "structure": {"cell": {"a": 7.784, "b": 5.564, "c": 13.078, "beta": 98.57}, "sites": [["La", "2a", 0.1474, 0, 0.0819], ["La", "2a", 0.2267, 0.5906, 0.4026], ["La", "2a", 0.2792, 0.0963, 0.6148], ["La", "2a", 0.3505, 0.5429, 0.8894], ["Ti", "2a", 0.0318, 0.5845, 0.6193], ["Ti", "2a", 0.0775, 0.0533, 0.8225], ["Ti", "2a", 0.4168, 0.5491, 0.1741], ["Ti", "2a", 0.4726, 0.0858, 0.379], ["O", "2a", 0.0334, 0.3308, 0.5178], ["O", "2a", 0.0297, 0.8959, 0.686], ["O", "2a", 0.0864, 0.7929, 0.9076], ["O", "2a", 0.1033, 0.3861, 0.7266], ["O", "2a", 0.1216, 0.2734, 0.9303], ["O", "2a", 0.1741, 0.6319, 0.1952], ["O", "2a", 0.2233, 0.0508, 0.3924], ["O", "2a", 0.2733, 0.6612, 0.5932], ["O", "2a", 0.3274, 0.0217, 0.8084], ["O", "2a", 0.3834, 0.2782, 0.1028], ["O", "2a", 0.4033, 0.7633, 0.0611], ["O", "2a", 0.4381, 0.4001, 0.3154], ["O", "2a", 0.476, 0.3302, 0.5197], ["O", "2a", 0.4897, 0.8919, 0.2704]], "relaxed_in": "r²SCAN", "starting_structure": "a measured one from the Crystallography Open Database"}, "values": {"host_band_gap_eV": 4.48, "stable_charges": [1, 0], "further_charges_may_be_stable": true, "transition_levels": [{"charges": "+1/0", "above_valence_band_eV": 3.56, "below_conduction_band_eV": 0.93, "kind": "electron localised at the defect"}], "formation_energy_with_fermi_level_at_valence_band_top_eV": {"+1": -2.21, "0": 1.35, "-1": 6.63}, "formation_energy_with_fermi_level_in_mid_gap_eV": 0.03, "growth_for_these_energies": {"favours_the_defect": "most", "chemical_potentials_from_elements_at_0_K_eV": {"Ti": -1.74, "La": -3.76}, "in_equilibrium_with": ["solid La₂Ti₄O₁₁ (structure by analogy)", "solid LaTi₂O₅ (structure by analogy)"]}, "opposite_growth": {"chemical_potentials_from_elements_at_0_K_eV": {"Ti": -8.41, "La": -7.76}, "in_equilibrium_with": ["O₂ gas at 1000 K and 1 bar", "solid La₂TiO₅ from the Materials Project"], "adds_to_formation_energy_eV": 2.67}, "unpaired_electrons": {"+1": 0, "0": 1}, "capture_of_a_carrier": {"charge_before": 0, "captures": "hole", "zero_phonon_line_eV": 3.56, "relaxation_energy_eV": 0.97, "mean_phonon_energy_meV": 71, "huang_rhys_factor": 13.6, "classical_barrier_to_nonradiative_capture_eV": 1.73, "emission_peak_if_radiative_eV": 2.59, "emission_width_at_300_K_eV": 0.66}}, "ground_state": {"method": "r²SCAN", "program": "our DFT code", "energy_above_hull_meV_per_atom": 0, "magnetic_order": "none"}, "notes_on_the_results": {"notes": ["Charges from +1 to −1 were calculated, in a supercell of 88 atoms whose images lie 9.6 Å apart. There, at one mean-value k-point, away from Γ, VASP relaxed 76 defect structures with PBEsol, and then, with r²SCAN, the best at each charge that the defect held. A relaxation stops, often at its first step in the second functional, once it is predicted to gain under 4 meV more in the first or 8 meV in the second, and that gain is counted. One that runs out of steps may have up to 50 meV left. The size correction (after Kumagai and Oba) uses a static permittivity of 39 to 93 by axis. Each of three sites of La had its own search through the charges. The numbers here are for the site La4, on which the defect costs least in r²SCAN, to within 0.05 eV, at a charge of 0. Of the four sites that La has, only three were calculated.", "Aligned by the mean electrostatic potential, HSE06's valence-band top lies 0.69 eV below r²SCAN's, and its conduction-band bottom 0.50 eV above r²SCAN's, whose gap is 3.30 eV with the supercell's settings. Unless it is said below, a deep level stays put while those edges move, so its depth changes by that edge's shift.", "The formation energies and levels are from single points in our DFT code with r²SCAN, at the same k-point, on the structures that VASP relaxed: the perfect cell's and the defect's at charges of +1, 0 and −1, and also as the trapped electron distorts it. The elements' energies are our DFT code's too, as the chemical potentials are. The structures, the spins, the orbitals that decide which states count, the changes in the larger supercell and the relaxation that follows a capture are VASP's. So are r²SCAN's own gap and band edges above, and the energy by which the perfect crystal traps a carrier, which therefore compares only roughly with the energies here. Any other structure's energy is VASP's, plus the two codes' difference at the nearest of those charges.", "With r²SCAN, VASP also relaxed the states that are stable or nearly so in a larger supercell, of 176 atoms whose images lie 13.6 Å apart, and corrected them likewise. That changed their energies by −0.07 eV at +1 and −0.13 eV at 0 with the electron trapped. The results include those changes, while the structures, the relaxation that follows a capture and any other state's energy are the first cell's. Counting from the valence-band top, the first cell alone gave (+1/0) at 3.63 eV.", "At the level (+1/0) the electron is localised on a single Ti (one with 5 O neighbours). Its energy is taken from the orbital that it fills, in the distorted cell with that orbital empty, since r²SCAN would spread it out, and moves with the conduction-band bottom from r²SCAN to HSE06. It isn't known whether the defect can turn negative, since no starting structure put a second electron into the first one's distortion.", "At a charge of +1, it has 5 O at 1.86 to 2.32 Å, where La had 8 O at 2.44 to 2.86 Å (of which 4 O are now 3.03 to 3.98 Å away), and lies 1.1 Å off the site. At a charge of 0 the defect has the localised electron. 86% of its orbital is on one Ti. The Ti's 5 bonds to O, of 1.86 to 2.32 Å, lengthen by between 0.04 and 0.15 Å.", "At a charge of −1 it or the atoms near it can rearrange, but the best such structure that was found misses being stable by 0.80 eV where it comes nearest: it has 5 O at 1.92 to 2.18 Å, where La had 8 O at 2.44 to 2.86 Å (of which 4 O are now 2.99 to 3.95 Å away), and lies 1.1 Å off the site.", "At a charge of 0 the defect can capture a hole from the valence-band top, which frees 3.56 eV. The atoms then move, by 2.3 amu^½ Å in mass-weighted distance, and give 0.97 eV to phonons, so the emission peaks at 2.59 eV. Of that relaxation, 0.31 eV is the correction for the cell's size, mostly for the ions' polarisation beyond it. The motion and its forces are only those within the cell. By the forces that set off that motion, the phonons' mean energy is 71 meV, and so the Huang–Rhys factor is 14. That makes the band 0.62 eV wide at half its height in the cold, and 0.66 eV at 300 K. The two states' parabolas cross 1.7 eV up, which is the classical barrier to capture without light. Any error in HSE06's gap passes into these energies. Stiff modes rule the phonons' mean energy, so the Huang–Rhys factor is a lower bound. This isn't the light of a transition within Ti's own d or f shells, which wasn't calculated. The hole is taken from its band's edge, though by this method it first traps itself in this crystal, by 0.61 eV, which would lower the zero-phonon line by as much. In our tests in GaN, this method's emission peaks were 0.15 to 0.9 eV too low.", "At a charge of −1 at least one starting structure didn't settle, or rearranged the whole cell, and is left out. Where Ti has a partly filled d or f shell, its levels are less sure, since r²SCAN misplaces such a shell.", "The levels on the other sites are only for information, and are from r²SCAN's energies in the first supercell, counted from HSE06's valence-band top. On La2 it costs 0.16 eV more in mid-gap, and has (+1/0) at 3.54 eV; (0/−1) at 4.23 eV. On La3 it costs 0.23 eV more in mid-gap, and has (+2/+1) at 0.71 eV; (+1/0) at 3.46 eV; (0/−1) at 4.28 eV.", "By this method an electron also traps itself in the perfect crystal, by 0.32 eV, so no more than the rest of its depth binds it to the defect.", "O₂ is taken as no richer than at 1000 K and 1 bar, and all else is at 0 K. With the Fermi level less than 2.21 eV above the valence-band top its energy is below zero, so it would form until it had pushed the Fermi level back."]}, "run_times": {"this_property": ["Our DFT code, r²SCAN single point, 6 runs: from 24 s (88 atoms, 1 k-point) to 49 s (88 atoms, 1 k-point, spin-polarised) on 4 vCPUs (Intel Xeon), summing to 3.3 min.", "Our DFT code, HSE06 single point with band energies (44 atoms, 12 k-points, bands at 7 k-points): 14 min on 16 vCPUs (AMD EPYC).", "Our DFT code, r²SCAN single point with band energies, 2 runs (44 atoms, 36 k-points): 53 s (bands at 4 k-points) and 3.6 min (bands at 12 k-points) on 4 vCPUs.", "Our DFT code, r²SCAN DFPT Γ-point phonons, permittivity and Born charges with their ground state (44 atoms, 18 k-points, further k-points of its own for the field's response): 3.8 min on 16 vCPUs (AMD EPYC).", "Our DFT code, r²SCAN DFPT Γ-point phonons with their ground state (44 atoms, 72 k-points): 27 min on 16 vCPUs (AMD EPYC).", "pydefect, finite-size charge corrections, 77 runs: 2 to 4 s each on 4 vCPUs, summing to 3.0 min.", "Its runs, timed or not, include those on the perfect crystal, and any on an element, but not those behind its hull of competing phases."]}}